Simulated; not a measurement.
{"subject": "A step of wet etching: the Ge–Si bond of GeH₂–Si on an edge of a ten-atom cage cut from silicon and capped with H, as on a (100) face, with Si elsewhere, attacked in water by peracetic acid, as an oxidant, with 3 further water molecules", "context": "The cluster is a free molecule that stands for one site of SiGe, with no lattice to hold it. The etchant is met in mixtures of HF, H₂O₂ and acetic acid. Clusters and etchants are crossed systematically, so this needn't be a workable etch, and one step's rate isn't a film's etch rate.", "cluster_smiles": "[SiH2]1[SiH]2[SiH2][SiH]3[SiH2][SiH]1[SiH2][SiH:2]([SiH2]2)[GeH2:1]3", "etchant_smiles": "[OH:3][O:4]C(C)=O", "numbered_atoms": "1 is the centre, 2 leaves it, and 3 or an atom like it attacks, and parts from 4. Protons on N, O, S and halogens are free to move, so the names are of the starting forms.", "total_charge": 0, "method": {"search": "A learned potential (OrbMol-v2), with a correction for the solvent that we fitted to DFT, searched at random for the complexes, intermediates and saddles, with protons passing directly or by way of the other molecules. It kept only paths on which the named etchant breaks the named bond, though a water may bind the centre too, and which leave the cluster's other bonds whole. So an attack by another of the molecules, on another bond or on a capping group may be faster. Most of that search ran on a quicker network that we taught to copy the potential, which then refined the lowest. All structures are closed shells, so no path by way of radicals, or of the solid's own electrons and holes, was searched.", "structures_and_vibrations": "B3LYP-D4 in PySCF, in a C-PCM continuum of water with SMD's radii (but at least 2 Å for metals), then converged the lowest candidates, followed each saddle downhill to both its ends by relaxations in short steps, and gave the vibrations, by differences of its forces. Its basis is def2-SVP on H to F, and def2-TZVP on heavier atoms without the main groups' f functions, with diffuse functions on N, chalcogens and halogens. Every structure, vibration and energy here is from DFT or beyond. ", "energies": "Final energies are single points by PySCF, in the def2-TZVPD basis with density fitting, in SMD's continuum of water at 25 °C, with SMD18's radii for Br and I and at least 2 Å for each metal. Elements past Kr have def2's scalar-relativistic core potentials, and there is no other relativity, no spin–orbit coupling and no counterpoise correction. The second continuum is C-PCM, with 1.2 times the van der Waals radii (1.32 Å for H, and at least 2.4 Å for metals) and no surface tensions. The values in a vacuum are on the same structures. There most ions with two or more negative charges don't bind their last electrons, which only the basis holds in.", "charges_and_bond_orders": "Charges, Wiberg's bond orders (both in intrinsic atomic orbitals) and frontier levels are ωB97M-V's in SMD. Atoms are numbered by their lines in that point's own structure, and angles are in degrees.", "free_energies": "A free energy adds to each method's energy the zero-point and thermal terms of a rigid rotor and harmonic oscillator, with Grimme's free-rotor entropy for soft modes, at 1 mol/L. Each state is the lowest arrangement that was found for it, with no symmetry number or entropy of conformers, so values are for one bond. Changes of conformer and of hydrogen bonds, the moves of protons away from an intermediate's centre or within the reactants' and products' complexes, and a metal's uptake of water are all taken to be fast.", "barriers_and_rates": "The barrier is the largest rise in free energy along the path, from the separate reactants, their complex, or any intermediate that is reached before that rise's top. B3LYP-D4, with estimated thermal terms, judges which minima off the path are so reached. But where such a minimum seemed deep enough to raise the barrier, and its way in lay within about 30 kJ/mol of that top, ωB97M-V at 25 °C settles it for all methods. Every method's barrier is along the path that is lowest by ωB97M-V, which needn't be its own lowest. Rates are Eyring's, with no tunnelling or recrossing. The continuum is that of pure water at 25 °C at every temperature, which is a rough stand-in for a hot or concentrated bath, and its own entropy is counted in the energy. Bringing molecules together costs a gas's entropy here, so a barrier from the separate reactants probably grows too fast with temperature, by roughly 15 kJ/mol in 100 K, and these rates give no reliable activation energy."}, "known_errors": "These calculations missed their check against measurements, in every method. On 31 measured rates of molecules in water, ωB97M-V's barriers are 13 kJ/mol (17%) off on average, which is over a hundredfold in rate. It orders 49 of 53 clearly different pairs of molecules' rates rightly, but its differences are about as far off as the measured ones are large. Against 19 etch rates of Si, Ge and their compounds, each taken as one site's barrier, it's 27 kJ/mol (30%) off, and orders only 16 of 21 clear pairs rightly, so it doesn't predict selectivities. Its 22 activation energies are 30 kJ/mol (51%) too low on average. No molecule tested an oxidation, fluoride's attack on Si, or any bond of Si or Ge but Si–O, and nothing tested HfO₂, ZrO₂, a low-k film or any III–V compound but AlN. For bonds of Ge, ωB97M-V rightly makes SiGe slower than Si in TMAH, but with a barrier 40 kJ/mol (46%) too high. That of Ge in H₂O₂ is 57 (83%) too high, which wrongly makes it slower than Si there, though it really etches far faster. In our oxidations by peroxides, ωB97M-V is on average 14 kJ/mol (about 12% of the barrier) above CCSD(T) at 100 highest saddles whose O–O is over 1.7 Å, by up to 49, but on average level with it at 292 shorter ones. So a barrier with a long O–O is probably too high, and its choice between two mechanisms with unlike O–O lengths is unreliable. The products' complex is the lowest oxidised form that was found, which may lie further steps beyond the last saddle. In our own tests, three new searches in place of the one, with an earlier and less thorough way of following them up, moved 102 barriers by 4 kJ/mol (6%) on average, 13 of them by over 10, and by at most 26. Converging and vibrating the structures again in a triple-zeta basis on every atom moved 21 smaller cases' barriers by 1.2 kJ/mol (1.4%) on average, and by at most 4. The forces leave out the grid's response. Adding it, on a finer grid, moved 34 structures' free energies by 0.3 kJ/mol on average (0.4% of a typical barrier), and by at most 3.", "separate_reactants": {"about": "The zero of every level is the cluster alone at 1 mol/L, and the etchant together with its waters at 1 mol/L, each in the continuum.", "cluster": {"centre": "Ge10", "centre's_charge": 0.1, "centre's_neighbours": [{"atoms": "Ge10–Si8", "group": "SiH(Si)(Si), which leaves", "length_ang": 2.396, "bond_order": 0.99, "charge": 0.07}, {"atoms": "Ge10–Si4", "group": "SiH(Si)(Si)", "length_ang": 2.396, "bond_order": 0.99, "charge": 0.07, "angle_from_the_leaving_atom": 109}, {"atoms": "Ge10–H25", "group": "H", "length_ang": 1.546, "bond_order": 0.97, "charge": -0.06, "angle_from_the_leaving_atom": 110}, {"atoms": "Ge10–H26", "group": "H", "length_ang": 1.546, "bond_order": 0.97, "charge": -0.06, "angle_from_the_leaving_atom": 110}], "highest_filled_eV": -9.347, "lowest_empty_eV": 0.428}, "etchant_with_its_waters": {"molecules": "C₂H₄O₃ + 3 H₂O", "highest_filled_eV": -11.032}}, "mechanism": "oxidation in several steps", "lowest_path_found": [{"point": "the reactants' complex", "molecules": "GeSi₉H₁₆ + C₂H₄O₃ + 3 H₂O", "free_energy_at_25_C_kJ_per_mol": {"ωB97M-V": 23.1, "PBE0-D3(BJ)": 21.8, "r²SCAN-D4": 25.3, "LC-ωPBE-D3(BJ)": 20.3, "ωB97M-V in C-PCM": 36.2}, "energy_without_thermal_terms_by_ωB97M-V_kJ_per_mol": -34.3, "centre": "Ge10", "centre's_charge": 0.09, "centre's_neighbours": [{"atoms": "Ge10–Si8", "group": "SiH(Si)(Si), which leaves", "length_ang": 2.395, "bond_order": 0.99, "charge": 0.06}, {"atoms": "Ge10–Si4", "group": "SiH(Si)(Si)", "length_ang": 2.398, "bond_order": 0.98, "charge": 0.08, "angle_from_the_leaving_atom": 109}, {"atoms": "Ge10–H33", "group": "H", "length_ang": 1.544, "bond_order": 0.96, "charge": -0.06, "angle_from_the_leaving_atom": 111}, {"atoms": "Ge10–H34", "group": "H", "length_ang": 1.544, "bond_order": 0.97, "charge": -0.06, "angle_from_the_leaving_atom": 110}]}, {"point": "saddle 1", "what": "Between the two ends of its descents, Si8–O11 forms.", "unstable_mode_per_cm": "59i", "that_mode_mostly_changes": ["Si8–O11"], "free_energy_at_25_C_kJ_per_mol": {"ωB97M-V": 101.9, "PBE0-D3(BJ)": 98.2, "r²SCAN-D4": 91.8, "LC-ωPBE-D3(BJ)": 107.5, "ωB97M-V in C-PCM": 114.7}, "energy_without_thermal_terms_by_ωB97M-V_kJ_per_mol": 44.4, "centre": "Ge10", "centre's_charge": 0.07, "centre's_neighbours": [{"atoms": "Ge10–Si8", "group": "SiH(O)(Si)(Si), which leaves", "length_ang": 2.401, "bond_order": 0.95, "charge": 0.28}, {"atoms": "Ge10–Si4", "group": "SiH(Si)(Si)", "length_ang": 2.399, "bond_order": 0.98, "charge": 0.07, "angle_from_the_leaving_atom": 112}, {"atoms": "Ge10–H33", "group": "H", "length_ang": 1.55, "bond_order": 0.96, "charge": -0.07, "angle_from_the_leaving_atom": 108}, {"atoms": "Ge10–H34", "group": "H", "length_ang": 1.548, "bond_order": 0.95, "charge": -0.08, "angle_from_the_leaving_atom": 115}], "other_changing_bonds": [{"atoms": "Si8–O11", "length_ang": 2.206, "bond_order": 0.2}]}, {"point": "intermediate 1", "what": "an intermediate with the bond whole", "molecules": "GeSi₉C₂H₁₉O₃⁻ + H₃O⁺ + 2 H₂O", "free_energy_at_25_C_kJ_per_mol": {"ωB97M-V": 99.3, "PBE0-D3(BJ)": 95.7, "r²SCAN-D4": 89.0, "LC-ωPBE-D3(BJ)": 105.3, "ωB97M-V in C-PCM": 112.3}, "energy_without_thermal_terms_by_ωB97M-V_kJ_per_mol": 43.5, "centre": "Ge10", "centre's_charge": 0.07, "centre's_neighbours": [{"atoms": "Ge10–Si8", "group": "SiH(O)(Si)(Si), which leaves", "length_ang": 2.403, "bond_order": 0.94, "charge": 0.29}, {"atoms": "Ge10–Si4", "group": "SiH(Si)(Si)", "length_ang": 2.399, "bond_order": 0.98, "charge": 0.07, "angle_from_the_leaving_atom": 112}, {"atoms": "Ge10–H33", "group": "H", "length_ang": 1.551, "bond_order": 0.96, "charge": -0.07, "angle_from_the_leaving_atom": 108}, {"atoms": "Ge10–H34", "group": "H", "length_ang": 1.549, "bond_order": 0.95, "charge": -0.08, "angle_from_the_leaving_atom": 115}], "imaginary_modes_counted_as_real_per_cm": ["51i"]}, {"point": "saddle 2", "what": "Between the two ends of its descents, Ge10–O11 forms, Ge10–Si8 breaks, O11–O12 breaks and H44 moves from O18 to O15.", "unstable_mode_per_cm": "421i", "that_mode_mostly_changes": ["O11–O12", "Ge10–O11"], "free_energy_at_25_C_kJ_per_mol": {"ωB97M-V": 111.3, "PBE0-D3(BJ)": 104.7, "r²SCAN-D4": 81.2, "LC-ωPBE-D3(BJ)": 131.7, "ωB97M-V in C-PCM": 126.1}, "energy_without_thermal_terms_by_ωB97M-V_kJ_per_mol": 60.4, "centre": "Ge10", "centre's_charge": 0.05, "centre's_neighbours": [{"atoms": "Ge10–Si8", "group": "SiH(O)(Si)(Si), which leaves", "length_ang": 2.494, "bond_order": 0.74, "charge": 0.47}, {"atoms": "Ge10–Si4", "group": "SiH(Si)(Si)", "length_ang": 2.41, "bond_order": 0.97, "charge": 0.06, "angle_from_the_leaving_atom": 112}, {"atoms": "Ge10–O11", "group": "O(O)(Si)", "length_ang": 2.625, "bond_order": 0.14, "charge": -0.56, "hydrogen_bonds_accepted": 0, "angle_from_the_leaving_atom": 41}, {"atoms": "Ge10–H33", "group": "H", "length_ang": 1.558, "bond_order": 0.95, "charge": -0.09, "angle_from_the_leaving_atom": 105}, {"atoms": "Ge10–H34", "group": "H", "length_ang": 1.554, "bond_order": 0.94, "charge": -0.09, "angle_from_the_leaving_atom": 122}], "other_changing_bonds": [{"atoms": "Si8–O11", "length_ang": 1.811, "bond_order": 0.45}, {"atoms": "O11–O12", "length_ang": 1.586, "bond_order": 0.79}, {"atoms": "O15–H44", "length_ang": 1.554, "bond_order": 0.16}], "other_imaginary_modes_counted_as_real_per_cm": ["15i"]}, {"point": "the products' complex", "molecules": "GeSi₉H₁₆O + C₂H₄O₂ + 3 H₂O", "free_energy_at_25_C_kJ_per_mol": {"ωB97M-V": -377.6, "PBE0-D3(BJ)": -359.2, "r²SCAN-D4": -362.5, "LC-ωPBE-D3(BJ)": -374.4, "ωB97M-V in C-PCM": -365.3}, "energy_without_thermal_terms_by_ωB97M-V_kJ_per_mol": -437.9, "centre": "Ge10", "centre's_charge": 0.66, "centre's_neighbours": [{"atoms": "Ge10–Si8", "group": "SiH(O)(Si)(Si), which leaves", "length_ang": 3.238, "bond_order": 0, "charge": 0.68}, {"atoms": "Ge10–Si4", "group": "SiH(Si)(Si)", "length_ang": 2.396, "bond_order": 0.96, "charge": 0.05}, {"atoms": "Ge10–O11", "group": "O(Si)", "length_ang": 1.841, "bond_order": 0.67, "charge": -0.95, "hydrogen_bonds_accepted": 1}, {"atoms": "Ge10–H33", "group": "H", "length_ang": 1.536, "bond_order": 0.95, "charge": -0.07}, {"atoms": "Ge10–H34", "group": "H", "length_ang": 1.54, "bond_order": 0.94, "charge": -0.08}]}], "barrier": {"at_25_C_kJ_per_mol": {"ωB97M-V": 111.3, "PBE0-D3(BJ)": 104.7, "r²SCAN-D4": 91.8, "LC-ωPBE-D3(BJ)": 131.7, "ωB97M-V in C-PCM": 126.1}, "range_over_the_methods_kJ_per_mol": 39.9, "that_range_as_percent_of_ωB97M-V's_barrier": 36, "by_ωB97M-V_it_runs": "from the separate reactants to saddle 2", "its_parts_by_ωB97M-V_kJ_per_mol": {"energy_in_a_vacuum": 107.7, "the_continuum": -47.4, "zero_point_energy": -2.9, "thermal_enthalpy": 3.0, "minus_T_times_entropy": 50.9}, "the_same_rise_by_the_structures'_B3LYP-D4_kJ_per_mol": 114.0}, "rates": [{"celsius": 25, "barrier_by_ωB97M-V_kJ_per_mol": 111.3, "log10_of_the_rate_per_second_with_1_mol_per_L_of_etchant": {"ωB97M-V": -6.7, "PBE0-D3(BJ)": -5.6, "r²SCAN-D4": -3.3, "LC-ωPBE-D3(BJ)": -10.3, "ωB97M-V in C-PCM": -9.3}, "log10_of_the_dilute_rate_constant_from_the_separate_reactants_by_ωB97M-V_L_per_mol_s": -6.7}, {"celsius": 80, "barrier_by_ωB97M-V_kJ_per_mol": 121.4, "log10_of_the_rate_per_second_with_1_mol_per_L_of_etchant": {"ωB97M-V": -5.1, "PBE0-D3(BJ)": -4.1, "r²SCAN-D4": -2.4, "LC-ωPBE-D3(BJ)": -8.1, "ωB97M-V in C-PCM": -7.3}}], "another_path": {"mechanism": "oxidation in one step", "points": ["the reactants' complex", {"point": "saddle 3", "what": "Between the two ends of its descents, Si8–O11 forms, Ge10–O11 forms, Ge10–Si8 breaks, O11–O12 breaks and H44 moves from O11 to O18.", "unstable_mode_per_cm": "500i", "that_mode_mostly_changes": ["O11–O12", "Ge10–O11"], "free_energy_at_25_C_kJ_per_mol": {"ωB97M-V": 118.4, "PBE0-D3(BJ)": 104.6, "r²SCAN-D4": 77.9, "LC-ωPBE-D3(BJ)": 138.8, "ωB97M-V in C-PCM": 139.3}, "energy_without_thermal_terms_by_ωB97M-V_kJ_per_mol": 66.1, "centre": "Ge10", "centre's_charge": 0.06, "centre's_neighbours": [{"atoms": "Ge10–Si8", "group": "SiH(O)(Si)(Si), which leaves", "length_ang": 2.504, "bond_order": 0.73, "charge": 0.44}, {"atoms": "Ge10–Si4", "group": "SiH(Si)(Si)", "length_ang": 2.405, "bond_order": 0.97, "charge": 0.06, "angle_from_the_leaving_atom": 110}, {"atoms": "Ge10–O11", "group": "O(O)(Si)", "length_ang": 2.629, "bond_order": 0.14, "charge": -0.53, "hydrogen_bonds_accepted": 1, "angle_from_the_leaving_atom": 42}, {"atoms": "Ge10–H33", "group": "H", "length_ang": 1.554, "bond_order": 0.95, "charge": -0.08, "angle_from_the_leaving_atom": 103}, {"atoms": "Ge10–H34", "group": "H", "length_ang": 1.549, "bond_order": 0.95, "charge": -0.07, "angle_from_the_leaving_atom": 122}], "other_changing_bonds": [{"atoms": "Si8–O11", "length_ang": 1.825, "bond_order": 0.43}, {"atoms": "O11–O12", "length_ang": 1.629, "bond_order": 0.76}, {"atoms": "O11–H44", "length_ang": 1.557, "bond_order": 0.16}, {"atoms": "O18–H44", "length_ang": 1.022, "bond_order": 0.66}]}, "the products' complex"], "barrier_at_25_C_kJ_per_mol": {"ωB97M-V": 118.4, "PBE0-D3(BJ)": 104.6, "r²SCAN-D4": 77.9, "LC-ωPBE-D3(BJ)": 138.8, "ωB97M-V in C-PCM": 139.3}}, "net_reaction": {"about": "That bond's reaction with the neutral reagent, between separate molecules in the continuum with no explicit water, each at 1 mol/L but for water, which is pure. The path's own products may differ from these, as by taking up water. Against eight measured equilibria, ωB97M-V's net reactions are 28 kJ/mol (109%) too favourable for the four in which HF replaces a borate's OH, and 6 (47%) off on average for the rest.", "smiles": "CC(=O)OO + [SiH2]1[SiH]2[SiH2][SiH]3[SiH2][SiH]1[SiH2][SiH]([SiH2]2)[GeH2]3 >> CC(=O)O + [O]1[GeH2][SiH]2[SiH2][SiH]3[SiH2][SiH]1[SiH2][SiH]([SiH2]3)[SiH2]2", "free_energy_at_25_C_kJ_per_mol": {"ωB97M-V": -395.4, "PBE0-D3(BJ)": -372.4, "r²SCAN-D4": -377.8, "LC-ωPBE-D3(BJ)": -388.7, "ωB97M-V in C-PCM": -392.3}, "energy_without_thermal_terms_by_ωB97M-V_kJ_per_mol": -399.5}, "starts_in_the_search": 7945, "series": ["MH₂–M′ in a ten-atom cage, as on a (100) face, in which what changes is the elements", "GeH₂–Si on an edge of a ten-atom cage cut from silicon and capped with H, as on a (100) face, with Si elsewhere with each etchant"], "structures_ang": {"the separate cluster": ["Si -1.157 -1.137 -2.160", "Si 0.671 -2.024 -0.984", "Si 0.040 -2.414 1.244", "Si -0.646 -0.408 2.247", "Si -2.456 0.486 1.051", "Si -1.829 0.885 -1.177", "Si -0.043 2.409 -1.254", "Si 1.802 1.543 -0.092", "Si 2.450 -0.494 -1.059", "Ge 1.169 1.155 2.187", "H -0.777 -0.907 -3.582", "H -2.287 -2.108 -2.142", "H 1.094 -3.309 -1.613", "H 1.189 -2.989 1.999", "H -1.069 -3.408 1.279", "H -1.052 -0.662 3.660", "H -2.900 1.759 1.685", "H -3.605 -0.462 1.080", "H -2.992 1.444 -1.928", "H 0.325 2.670 -2.674", "H -0.459 3.704 -0.647", "H 2.934 2.512 -0.148", "H 3.623 -1.048 -0.326", "H 2.860 -0.278 -2.475", "H 0.742 2.484 2.850", "H 2.373 0.596 2.980"], "the reactants' complex": ["Si 2.471 -3.115 2.543", "Si 0.190 -3.294 2.017", "Si -1.049 -1.926 3.469", "Si -0.360 0.307 3.253", "Si 1.924 0.469 3.763", "Si 3.170 -0.887 2.306", "Si 2.830 -0.202 0.085", "Si 0.559 -0.385 -0.471", "Si -0.149 -2.604 -0.201", "Ge -0.701 1.031 0.993", "O -1.421 1.852 -4.362", "O -0.094 2.076 -3.879", "C -0.057 2.779 -2.727", "C 1.358 3.062 -2.327", "O -1.048 3.142 -2.125", "O -1.772 -0.681 -3.845", "O -3.681 2.220 -1.959", "O -3.420 -0.486 -1.712", "H 3.266 -3.994 1.640", "H 2.704 -3.571 3.942", "H -0.249 -4.712 2.172", "H -2.500 -2.041 3.151", "H -0.854 -2.385 4.873", "H -1.145 1.167 4.186", "H 2.168 0.041 5.170", "H 2.369 1.885 3.636", "H 4.620 -0.780 2.644", "H 3.648 -1.050 -0.827", "H 3.278 1.208 -0.080", "H 0.359 0.028 -1.887", "H 0.607 -3.495 -1.125", "H -1.594 -2.715 -0.544", "H -2.204 0.975 0.645", "H -0.231 2.495 0.847", "H -1.543 0.860 -4.167", "H 1.449 2.931 -1.240", "H 2.071 2.417 -2.855", "H 1.573 4.115 -2.568", "H -0.927 -1.080 -3.585", "H -2.332 -0.690 -3.022", "H -2.765 2.544 -2.099", "H -3.975 2.654 -1.143", "H -2.997 -0.667 -0.858", "H -3.543 0.497 -1.731"], "saddle 1": ["Si 1.896 0.772 4.267", "Si 0.095 -0.725 4.376", "Si -1.850 0.571 4.192", "Si -1.901 1.531 2.055", "Si -0.028 2.903 1.734", "Si 1.950 1.699 2.113", "Si 2.212 -0.041 0.553", "Si 0.260 -1.319 0.328", "Si 0.227 -2.237 2.577", "Ge -1.877 -0.228 0.424", "O 0.139 -0.650 -1.770", "O 1.257 -1.198 -2.490", "C 0.933 -1.850 -3.593", "C 2.128 -2.452 -4.269", "O -0.214 -1.956 -4.024", "O -1.896 1.667 -4.005", "O 0.174 1.920 -2.395", "O -2.390 -0.695 -3.523", "H 1.765 1.842 5.296", "H 3.183 0.064 4.524", "H 0.101 -1.412 5.704", "H -3.066 -0.274 4.373", "H -1.884 1.629 5.243", "H -3.143 2.342 1.883", "H -0.037 3.435 0.339", "H -0.085 4.079 2.649", "H 3.110 2.633 1.998", "H 3.305 -0.916 1.073", "H 2.707 0.547 -0.722", "H 0.388 -2.648 -0.333", "H -0.921 -3.184 2.759", "H 1.447 -3.068 2.836", "H -2.944 -1.274 0.839", "H -2.367 0.375 -0.916", "H -2.206 0.360 -3.742", "H 1.995 -3.545 -4.294", "H 2.164 -2.091 -5.307", "H 3.061 -2.204 -3.749", "H -1.131 1.875 -3.384", "H -2.628 2.247 -3.742", "H 0.194 0.961 -2.096", "H 0.013 2.438 -1.591", "H -1.495 -1.184 -3.613", "H -2.637 -0.741 -2.580"], "intermediate 1": ["Si 1.891 0.749 4.272", "Si 0.078 -0.734 4.369", "Si -1.854 0.582 4.184", "Si -1.890 1.545 2.048", "Si -0.003 2.900 1.733", "Si 1.962 1.678 2.120", "Si 2.216 -0.060 0.556", "Si 0.252 -1.315 0.304", "Si 0.202 -2.234 2.559", "Ge -1.879 -0.210 0.412", "O 0.140 -0.662 -1.758", "O 1.260 -1.208 -2.478", "C 0.940 -1.842 -3.593", "C 2.138 -2.434 -4.272", "O -0.205 -1.937 -4.032", "O -1.913 1.677 -3.970", "O 0.181 1.914 -2.388", "O -2.393 -0.694 -3.532", "H 1.765 1.820 5.302", "H 3.172 0.031 4.533", "H 0.073 -1.425 5.695", "H -3.078 -0.251 4.360", "H -1.881 1.638 5.236", "H -3.123 2.368 1.874", "H -0.002 3.427 0.336", "H -0.053 4.079 2.644", "H 3.131 2.603 2.011", "H 3.297 -0.948 1.080", "H 2.728 0.530 -0.711", "H 0.376 -2.657 -0.334", "H -0.955 -3.172 2.737", "H 1.412 -3.079 2.823", "H -2.949 -1.251 0.828", "H -2.373 0.402 -0.922", "H -2.213 0.367 -3.729", "H 3.065 -2.221 -3.727", "H 1.989 -3.523 -4.347", "H 2.197 -2.029 -5.294", "H -1.139 1.877 -3.358", "H -2.644 2.247 -3.683", "H 0.198 0.957 -2.087", "H 0.034 2.435 -1.583", "H -1.495 -1.176 -3.621", "H -2.655 -0.763 -2.595"], "saddle 2": ["Si 1.781 1.578 3.379", "Si 0.426 -0.166 4.169", "Si -1.814 0.485 3.948", "Si -2.258 0.731 1.659", "Si -0.880 2.474 0.914", "Si 1.376 1.854 1.081", "Si 1.987 -0.147 0.005", "Si 0.517 -1.943 0.366", "Si 0.792 -2.046 2.804", "Ge -1.905 -1.383 0.557", "O -0.206 -2.181 -1.277", "O 0.799 -2.788 -2.344", "C 0.864 -2.087 -3.448", "C 1.755 -2.716 -4.484", "O 0.265 -1.028 -3.650", "O 0.757 2.810 -2.742", "O -3.161 1.056 -2.193", "O -0.613 0.746 -2.026", "H 1.512 2.849 4.112", "H 3.218 1.240 3.600", "H 0.731 -0.420 5.611", "H -2.710 -0.556 4.531", "H -2.087 1.759 4.673", "H -3.685 1.129 1.465", "H -1.249 2.943 -0.448", "H -1.090 3.633 1.831", "H 2.225 2.972 0.570", "H 3.320 -0.500 0.584", "H 2.237 0.137 -1.439", "H 1.265 -3.249 0.291", "H -0.043 -3.146 3.390", "H 2.205 -2.475 3.074", "H -2.504 -2.453 1.518", "H -2.861 -1.401 -0.669", "H -0.102 1.577 -2.323", "H 2.235 -3.631 -4.118", "H 1.143 -2.944 -5.370", "H 2.518 -1.979 -4.777", "H 1.678 2.666 -2.468", "H 0.472 3.595 -2.247", "H -3.440 1.845 -1.700", "H -3.532 0.307 -1.693", "H -1.620 0.890 -2.117", "H -0.318 -0.041 -2.601"], "the products' complex": ["Si -3.652 -3.004 -0.449", "Si -3.505 -0.851 -1.374", "Si -3.480 0.785 0.317", "Si -2.045 0.318 2.121", "Si -2.182 -1.908 2.839", "Si -1.854 -3.352 1.021", "Si 0.192 -2.974 -0.073", "Si 0.295 -0.951 -1.282", "Si -1.570 -0.799 -2.699", "Ge 0.217 0.759 1.466", "O 0.281 0.412 -0.340", "O 3.509 1.202 -1.160", "C 3.804 0.788 0.053", "C 4.170 -0.666 0.142", "O 3.760 1.516 1.046", "O 2.935 4.131 1.275", "O -0.117 2.834 -1.609", "O 2.514 3.576 -1.398", "H -4.931 -3.168 0.297", "H -3.628 -4.010 -1.547", "H -4.705 -0.593 -2.222", "H -3.124 2.110 -0.261", "H -4.862 0.889 0.866", "H -2.365 1.242 3.247", "H -1.160 -2.139 3.896", "H -3.525 -2.171 3.427", "H -1.876 -4.760 1.516", "H 1.315 -3.082 0.899", "H 0.368 -4.048 -1.092", "H 1.557 -0.977 -2.073", "H -1.514 0.464 -3.489", "H -1.600 -1.944 -3.652", "H 0.637 2.234 1.549", "H 1.270 -0.172 2.093", "H 2.582 3.956 -0.491", "H 3.269 -1.218 0.459", "H 4.939 -0.813 0.912", "H 4.501 -1.064 -0.824", "H 3.229 3.189 1.249", "H 2.096 4.112 1.761", "H -0.429 2.652 -2.509", "H -0.020 1.948 -1.190", "H 1.552 3.380 -1.524", "H 3.155 2.166 -1.195"], "saddle 3": ["Si 1.529 0.781 3.962", "Si -0.251 -0.740 4.109", "Si -2.207 0.497 3.740", "Si -2.169 1.224 1.513", "Si -0.314 2.620 1.188", "Si 1.684 1.524 1.741", "Si 2.106 -0.358 0.400", "Si 0.203 -1.698 0.083", "Si -0.021 -2.373 2.430", "Ge -2.099 -0.713 0.088", "O -0.187 -1.235 -1.640", "O 0.951 -1.628 -2.737", "C 0.541 -2.584 -3.553", "C 1.626 -2.975 -4.531", "O -0.563 -3.108 -3.523", "O -2.542 2.404 -2.253", "O 1.721 2.478 -2.374", "O -0.399 1.068 -2.766", "H 1.321 1.930 4.890", "H 2.811 0.125 4.348", "H -0.287 -1.328 5.483", "H -3.417 -0.346 3.960", "H -2.292 1.655 4.674", "H -3.408 1.996 1.198", "H -0.274 3.114 -0.217", "H -0.458 3.819 2.065", "H 2.812 2.496 1.615", "H 3.158 -1.149 1.106", "H 2.721 0.098 -0.883", "H 0.560 -3.102 -0.303", "H -1.155 -3.332 2.624", "H 1.206 -3.158 2.793", "H -2.958 -1.820 0.759", "H -2.846 -0.362 -1.224", "H -1.236 1.594 -2.507", "H 2.444 -2.245 -4.562", "H 2.025 -3.952 -4.215", "H 1.178 -3.092 -5.528", "H -2.394 3.131 -1.626", "H -3.186 1.823 -1.814", "H 2.418 1.923 -1.985", "H 1.565 3.176 -1.717", "H 0.433 1.628 -2.570", "H -0.350 0.193 -2.239"]}, "run_times": ["search by a learned potential (OrbMol-v2) plus a model of solvation (44 atoms): 814 s on 32 vCPUs (AMD EPYC).", "convergence of saddles, with the descents to their ends, by B3LYP-D4 in C-PCM water, in PySCF, 3 runs (44 atoms): 4,770 to 5,611 s each on 32 vCPUs (AMD EPYC).", "relaxation of the lowest candidates by B3LYP-D4 in C-PCM water, in PySCF, 3 runs (44 atoms): 1,755 to 2,437 s each on 32 vCPUs (AMD EPYC, Intel Xeon).", "vibrations by B3LYP-D4 in C-PCM water, in PySCF, 20 runs (26 to 44 atoms): 820 to 2,766 s each on 32 vCPUs (AMD EPYC, Intel Xeon).", "def2-TZVPD single points in PySCF, in four functionals in SMD water, and in ωB97M-V also in C-PCM and a vacuum, 6 runs (44 atoms): 1,675 to 2,172 s each on 16 vCPUs (AMD EPYC, Intel Xeon).", "search by a learned potential (OrbMol-v2) plus a model of solvation, 4 runs (18 to 27 atoms): 41 to 634 s each on 16 vCPUs (AMD EPYC).", "relaxation of the lowest candidates by B3LYP-D4 in C-PCM water, in PySCF, 2 runs (26 to 27 atoms): 74 to 143 s each on 16 vCPUs (AMD EPYC).", "relaxation of the lowest candidates by B3LYP-D4 in C-PCM water, in PySCF, 3 runs (8 to 18 atoms): 30 to 246 s each on 4 vCPUs (AMD EPYC).", "vibrations by B3LYP-D4 in C-PCM water, in PySCF (18 atoms): 214 s on 16 vCPUs (AMD EPYC).", "search by a learned potential (OrbMol-v2) plus a model of solvation, 2 runs (8 to 9 atoms): 22 to 279 s each on 4 vCPUs (AMD EPYC).", "vibrations by B3LYP-D4 in C-PCM water, in PySCF, 2 runs (8 to 9 atoms): 50 to 58 s each on 4 vCPUs (AMD EPYC).", "def2-TZVPD single points in PySCF, in four functionals in SMD water, and in ωB97M-V also in C-PCM and a vacuum, 2 runs (26 to 27 atoms): 373 to 641 s each on 8 vCPUs (AMD EPYC).", "def2-TZVPD single points in PySCF, in four functionals in SMD water, and in ωB97M-V also in C-PCM and a vacuum, 3 runs (8 to 18 atoms): 44 to 325 s each on 4 vCPUs (AMD EPYC)."]}